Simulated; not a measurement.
{"material": "Cd on c-BN(001)", "family": "contacts to nitride semiconductors", "design": {"semiconductor": "c-BN", "face": "(001)", "contact": "Cd"}, "name": "Cd on c-BN(001)", "semiconductor": "c-BN", "semiconductor_face": "(001)", "contact": "Cd", "contact_structure": "hcp", "contact_space_group": "P6_3/mmc", "spin": "none, so any magnetic order is left out", "terminating_element": null, "segregated_element": null, "method": "Periodic cells of alternating semiconductor and contact, each with two interfaces and its own orientation of the contact, which takes the strain. The learned potential PET-MAD chose each cell's endings and arrangement. Our DFT code then relaxed all but the semiconductor's middle in r²SCAN (PAW, 480 eV). A barrier joins r²SCAN's Fermi level to the bulk's HSE06 band edges through the electrostatic potential in that middle, with spin–orbit coupling in the valence edge. It and the interface energy are means of the cell's two interfaces. The interface energy is against the bulk semiconductor and the strained contact, whose strain energy is the learned potential's, at the chemical potentials given, which are in the middle of any range that is left free, and against the pure element for any added atoms. That with no reservoir has each cell at the potentials that favour it least, of those that the two crystals allow. A relaxation has settled once its forces are under 0.12 eV/Å and the next step promises under 0.03 eV, or once they are under 0.35 eV/Å and two steps have gained under 0.03 eV.", "check_against_measurements": {"summary": "This method failed its comparison with measurements on such contacts. Against published electron barriers of 13 contacts on GaN and AlN, it was 1.16 eV off (root mean square), though studies of n-type and p-type layers differ by more than that among themselves. Within one study, the difference between two contacts was 1.00 eV off, which is worse than the 0.42 eV of predicting none. AlGaN₂, BN, most compounds and interface energies are unchecked. That comparison came before the search was made to favour stoichiometric faces, and a rerun of most of its cases was still worse than predicting none. The calculated gaps of GaN and AlN are 3.15 and 5.61 eV, against a measured 3.43 (Liu et al., MRS Proceedings) and 6.02 (Physical Review B 82, 075208, 2010). So these values are this method's, and aren't known to be a real contact's.", "properties": {}}, "notes": ["every interface is clean and at 0 K; the search lets the outer 3 to 4 Å of each crystal mix, which for a reactive metal can take up most or all of the contact, as that may be only 11 Å thick", "the search is short and can miss the lowest arrangement, and the barriers have no image lowering or band bending", "the k-mesh is shifted to leave out the zone's centre, so states at a band's very edge aren't sampled; a negative barrier means that the Fermi level lies in the band, and its size is rough", "VASP supplied the band edges' small steps from the k-mesh to the true extrema, and the spin–orbit shift", "in choosing the cells, any more or less N than a stoichiometric face has was priced at whichever end of the semiconductor's range of chemical potentials favours it least"], "electron_barrier_eV": 3.38, "hole_barrier_eV": 2.4, "hse06_band_gap_eV": 5.78, "interface_energy_J_per_m2": 5.06, "interface_energy_with_no_reservoir_J_per_m2": 5.14, "values_are": "means over the cells", "cells_without_a_result": 0, "barrier_standard_error_eV": 0.5, "barrier_standard_error_is": "from the difference between a cell's two interfaces", "chemical_potentials_against_the_elements_eV": {"B": -1.32, "N": -1.32, "Cd": 0.0}, "cells": [{"contact_face": "(0001)", "contact_strains_percent": [-0.5, -1.5], "area_angstrom2": 52.2, "formula": "B68Cd35N68", "electron_barrier_eV": 3.01, "hole_barrier_eV": 2.77, "interface_energy_J_per_m2": 5.17, "rough_electron_barriers_at_the_semiconductors_upper_and_lower_faces_from_the_field_in_its_middle_eV": [4.93, 1.09], "k_mesh": [6, 4, 1], "largest_force_eV_per_angstrom": 0.345, "relaxation_settled": true, "thickest_mixed_layer_angstrom": 0.0, "contact_atoms": 35, "contact_atoms_over_3.6_angstrom_from_the_semiconductors": 25, "structure_from_the_learned_potential": {"lattice_angstrom": [[-5.11, 0.0, 0.0], [-2.555, -10.22, 0.0], [-0.85, 4.538, 31.921]], "species": ["Cd", "Cd", "Cd", "Cd", "Cd", "Cd", "Cd", "Cd", "Cd", "Cd", "Cd", "Cd", "Cd", "Cd", "N", "N", "N", "N", "B", "B", "B", "B", "B", "B", "B", "B", "N", "N", "N", "N", "N", "N", "N", "N", "B", "B", "B", "B", "B", "B", "B", "B", "N", "N", "N", "N", "N", "N", "N", "N", "B", "B", "B", "B", "B", "B", "B", "B", "N", "N", "N", "N", "N", "N", "N", "N", "B", "B", "B", "B", "B", "B", "B", "B", "N", "N", "N", "N", "N", "N", "N", "N", "B", "B", "B", "B", "B", "B", "B", "B", "N", "N", "N", "N", "N", "N", "N", "N", "B", "B", "B", "B", "B", "B", "B", "B", "N", "N", "N", "N", "N", "N", "N", "N", "B", "B", "B", "B", "B", "B", "B", "B", "N", "N", "N", "N", "N", "N", "N", "N", "B", "B", "B", "B", "B", "B", "B", "B", "N", "N", "N", "N", "N", "N", "N", "N", "B", "B", "B", "B", "Cd", "Cd", "Cd", "Cd", "Cd", "Cd", "Cd", "Cd", "Cd", "Cd", "Cd", "Cd", "Cd", "Cd", "Cd", "Cd", "Cd", "Cd", "Cd", "Cd", "Cd"], "cartesian_positions_angstrom": [[-5.58, -6.375, -13.953], [-0.408, -0.562, -14.414], [-5.575, -9.347, -13.866], [-3.028, -4.925, -13.748], [-2.982, -1.989, -14.084], [-5.559, -3.399, -13.652], [-3.033, -7.861, -13.796], [-1.288, -5.016, -11.072], [-6.398, -7.857, -11.108], [-3.825, -9.45, -11.272], [-3.827, -3.482, -10.958], [-1.286, -2.071, -10.394], [-3.839, -0.53, -10.391], [-3.87, -6.446, -10.008], [-3.833, -7.79, -8.13], [-3.836, -4.982, -8.131], [-1.278, -2.549, -8.125], [-6.383, -10.209, -8.121], [-4.822, -7.693, -7.129], [-2.847, -5.073, -7.136], [-2.843, -7.696, -7.133], [-4.827, -5.071, -7.138], [-7.381, -10.218, -7.124], [-5.394, -2.551, -7.126], [-2.278, -2.551, -7.13], [-5.389, -10.215, -7.121], [-2.521, -6.384, -6.4], [-5.148, -6.381, -6.4], [-5.11, -1.278, -6.336], [-2.552, -1.276, -6.338], [-5.117, -8.946, -6.318], [-2.547, -3.822, -6.328], [-2.555, -8.95, -6.323], [-5.115, -3.821, -6.325], [-6.388, -6.388, -5.434], [-3.831, -3.802, -5.383], [-1.277, -1.267, -5.378], [-3.829, -1.292, -5.379], [-3.833, -8.969, -5.377], [-3.834, -6.382, -5.387], [-6.392, -8.924, -5.374], [-1.275, -3.851, -5.376], [-3.83, -5.106, -4.527], [-6.386, -5.126, -4.528], [-6.383, -7.651, -4.527], [-3.83, -7.662, -4.529], [-6.393, -10.22, -4.51], [-1.276, -2.557, -4.51], [-3.839, -10.229, -4.51], [-3.832, -2.55, -4.502], [-5.114, -10.225, -3.59], [-5.111, -7.658, -3.596], [-5.114, -5.114, -3.597], [-2.561, -10.221, -3.591], [-2.546, -7.66, -3.597], [-2.546, -5.116, -3.596], [-2.551, -2.549, -3.588], [-5.111, -2.553, -3.588], [-5.11, -8.942, -2.71], [-5.11, -6.387, -2.71], [-5.11, -3.832, -2.71], [-2.555, -8.942, -2.71], [-2.555, -6.387, -2.71], [-2.555, -3.832, -2.71], [-2.555, -1.278, -2.71], [-5.11, -1.278, -2.71], [-1.278, -1.278, -1.807], [-3.832, -8.942, -1.807], [-3.832, -6.387, -1.807], [-3.832, -1.278, -1.807], [-6.387, -8.942, -1.807], [-6.387, -6.387, -1.807], [-1.278, -3.832, -1.807], [-3.832, -3.832, -1.807], [-1.278, 0.0, -0.903], [-3.832, -7.665, -0.903], [-3.832, -5.11, -0.903], [-3.832, 0.0, -0.903], [-6.387, -7.665, -0.903], [-6.387, -5.11, -0.903], [-1.278, -2.555, -0.903], [-3.832, -2.555, -0.903], [-5.11, -2.555, 0.0], [0.0, 0.0, 0.0], [-2.555, -7.665, 0.0], [-2.555, -2.555, 0.0], [-2.555, 0.0, 0.0], [-5.11, -7.665, 0.0], [-5.11, -5.11, 0.0], [-2.555, -5.11, 0.0], [-5.11, -1.278, 0.903], [-2.555, -8.942, 0.903], [-2.555, -6.387, 0.903], [-2.555, -1.278, 0.903], [-5.11, -8.942, 0.903], [-5.11, -6.387, 0.903], [-5.11, -3.832, 0.903], [-2.555, -3.832, 0.903], [-3.832, -3.832, 1.807], [-3.832, -1.278, 1.807], [-6.387, -8.942, 1.807], [-1.278, -3.832, 1.807], [-1.278, -1.278, 1.807], [-3.832, -8.942, 1.807], [-3.832, -6.387, 1.807], [-6.387, -6.387, 1.807], [-3.832, -2.555, 2.71], [-3.832, 0.0, 2.71], [-6.387, -7.665, 2.71], [-1.278, -2.555, 2.71], [-1.278, 0.0, 2.71], [-3.832, -7.665, 2.71], [-3.832, -5.11, 2.71], [-6.387, -5.11, 2.71], [-2.554, -5.102, 3.616], [-2.554, -2.556, 3.624], [-2.554, -0.003, 3.61], [-5.109, -5.111, 3.625], [-5.11, -2.562, 3.615], [0.0, 0.013, 3.617], [-2.554, -7.677, 3.619], [-5.108, -7.664, 3.611], [-5.112, -8.944, 4.476], [-2.559, -1.276, 4.496], [-5.114, -1.274, 4.502], [-5.11, -6.391, 4.504], [-2.556, -6.388, 4.502], [-2.555, -3.842, 4.514], [-5.115, -3.825, 4.514], [-2.558, -8.944, 4.52], [-3.888, -1.262, 5.43], [-6.44, -6.399, 5.432], [-1.23, -1.261, 5.43], [-3.776, -6.4, 5.435], [-6.371, -8.945, 5.436], [-3.852, -8.945, 5.437], [-3.832, -3.83, 5.451], [-1.28, -3.832, 5.458], [-3.791, -2.553, 6.292], [-6.342, -10.203, 6.301], [-6.338, -7.681, 6.3], [-3.876, -7.683, 6.303], [-1.335, -2.552, 6.301], [-3.885, -10.204, 6.302], [-3.872, -5.104, 6.307], [-6.333, -5.11, 6.31], [-5.102, -5.512, 6.903], [-2.56, -0.402, 6.898], [-2.567, -2.132, 6.905], [-5.109, -7.292, 6.903], [-2.555, -8.886, 7.872], [-5.139, -2.522, 8.132], [-2.533, -5.037, 8.181], [-4.907, -6.363, 9.3], [-2.808, -1.868, 9.692], [-5.373, -9.115, 10.063], [-0.258, -0.389, 10.212], [-1.042, -4.027, 10.564], [-2.422, -7.032, 10.643], [-3.658, -3.635, 12.22], [-4.992, -6.357, 12.205], [-3.687, -9.062, 12.608], [-3.715, -0.424, 12.677], [-1.179, -2.074, 12.704], [-4.885, -4.87, 14.938], [-2.301, -3.56, 15.262], [-4.79, -1.961, 15.318], [-4.892, -7.728, 15.038], [-2.332, -6.305, 13.839], [-2.252, -0.468, 15.286], [-7.394, -9.128, 15.293]]}, "structure_relaxed_in_r2scan": {"lattice_angstrom": [[-5.11, 0.0, 0.0], [-2.555, -10.22, 0.0], [-0.765, 4.317, 31.835]], "species": ["Cd", "Cd", "Cd", "Cd", "Cd", "Cd", "Cd", "Cd", "Cd", "Cd", "Cd", "Cd", "Cd", "Cd", "N", "N", "N", "N", "B", "B", "B", "B", "B", "B", "B", "B", "N", "N", "N", "N", "N", "N", "N", "N", "B", "B", "B", "B", "B", "B", "B", "B", "N", "N", "N", "N", "N", "N", "N", "N", "B", "B", "B", "B", "B", "B", "B", "B", "N", "N", "N", "N", "N", "N", "N", "N", "B", "B", "B", "B", "B", "B", "B", "B", "N", "N", "N", "N", "N", "N", "N", "N", "B", "B", "B", "B", "B", "B", "B", "B", "N", "N", "N", "N", "N", "N", "N", "N", "B", "B", "B", "B", "B", "B", "B", "B", "N", "N", "N", "N", "N", "N", "N", "N", "B", "B", "B", "B", "B", "B", "B", "B", "N", "N", "N", "N", "N", "N", "N", "N", "B", "B", "B", "B", "B", "B", "B", "B", "N", "N", "N", "N", "N", "N", "N", "N", "B", "B", "B", "B", "Cd", "Cd", "Cd", "Cd", "Cd", "Cd", "Cd", "Cd", "Cd", "Cd", "Cd", "Cd", "Cd", "Cd", "Cd", "Cd", "Cd", "Cd", "Cd", "Cd", "Cd"], "cartesian_positions_angstrom": [[-5.646, -6.37, -13.82], [-0.498, -0.542, -14.296], [-5.651, -9.364, -13.683], [-3.09, -4.909, -13.689], [-3.057, -1.978, -13.964], [-5.63, -3.363, -13.437], [-3.106, -7.877, -13.679], [-1.311, -5.004, -10.909], [-6.402, -7.866, -11.036], [-3.84, -9.369, -10.988], [-3.847, -3.536, -10.751], [-1.301, -2.063, -10.43], [-3.851, -0.557, -10.416], [-3.868, -6.454, -10.034], [-3.83, -7.853, -8.158], [-3.838, -4.934, -8.171], [-1.277, -2.534, -8.113], [-6.391, -10.221, -8.114], [-4.826, -7.716, -7.171], [-2.846, -5.066, -7.174], [-2.84, -7.712, -7.164], [-4.825, -5.069, -7.171], [-7.386, -10.215, -7.137], [-5.392, -2.552, -7.136], [-2.274, -2.551, -7.138], [-5.392, -10.215, -7.14], [-2.538, -6.389, -6.41], [-5.128, -6.396, -6.411], [-5.114, -1.272, -6.325], [-2.554, -1.272, -6.329], [-5.116, -8.95, -6.313], [-2.551, -3.823, -6.322], [-2.552, -8.95, -6.31], [-5.111, -3.825, -6.32], [-6.388, -6.381, -5.472], [-3.83, -3.804, -5.402], [-1.281, -1.26, -5.394], [-3.833, -1.298, -5.395], [-3.835, -8.974, -5.396], [-3.833, -6.385, -5.433], [-6.388, -8.931, -5.387], [-1.276, -3.845, -5.396], [-3.833, -5.109, -4.532], [-6.383, -5.118, -4.534], [-6.392, -7.65, -4.54], [-3.833, -7.664, -4.535], [-6.39, -10.229, -4.51], [-1.28, -2.551, -4.513], [-3.833, -10.225, -4.503], [-3.834, -2.555, -4.502], [-5.113, -10.22, -3.596], [-5.112, -7.659, -3.613], [-5.108, -5.116, -3.609], [-2.555, -10.22, -3.594], [-2.557, -7.659, -3.611], [-2.553, -5.116, -3.613], [-2.553, -2.554, -3.595], [-5.115, -2.554, -3.596], [-5.11, -8.942, -2.71], [-5.11, -6.387, -2.71], [-5.11, -3.832, -2.71], [-2.555, -8.942, -2.71], [-2.555, -6.387, -2.71], [-2.555, -3.832, -2.71], [-2.555, -1.278, -2.71], [-5.11, -1.278, -2.71], [-1.278, -1.278, -1.807], [-3.832, -8.942, -1.807], [-3.832, -6.387, -1.807], [-3.832, -1.278, -1.807], [-6.387, -8.942, -1.807], [-6.387, -6.387, -1.807], [-1.278, -3.832, -1.807], [-3.832, -3.832, -1.807], [-1.278, 0.0, -0.903], [-3.832, -7.665, -0.903], [-3.832, -5.11, -0.903], [-3.832, 0.0, -0.903], [-6.387, -7.665, -0.903], [-6.387, -5.11, -0.903], [-1.278, -2.555, -0.903], [-3.832, -2.555, -0.903], [-5.11, -2.555, 0.0], [0.0, 0.0, 0.0], [-2.555, -7.665, 0.0], [-2.555, -2.555, 0.0], [-2.555, 0.0, 0.0], [-5.11, -7.665, 0.0], [-5.11, -5.11, 0.0], [-2.555, -5.11, 0.0], [-5.11, -1.278, 0.903], [-2.555, -8.942, 0.903], [-2.555, -6.387, 0.903], [-2.555, -1.278, 0.903], [-5.11, -8.942, 0.903], [-5.11, -6.387, 0.903], [-5.11, -3.832, 0.903], [-2.555, -3.832, 0.903], [-3.832, -3.832, 1.807], [-3.832, -1.278, 1.807], [-6.387, -8.942, 1.807], [-1.278, -3.832, 1.807], [-1.278, -1.278, 1.807], [-3.832, -8.942, 1.807], [-3.832, -6.387, 1.807], [-6.387, -6.387, 1.807], [-3.832, -2.555, 2.71], [-3.832, 0.0, 2.71], [-6.387, -7.665, 2.71], [-1.278, -2.555, 2.71], [-1.278, 0.0, 2.71], [-3.832, -7.665, 2.71], [-3.832, -5.11, 2.71], [-6.387, -5.11, 2.71], [-2.555, -5.105, 3.621], [-2.555, -2.562, 3.629], [-2.555, -0.002, 3.619], [-5.109, -5.096, 3.627], [-5.11, -2.557, 3.623], [-0.0, 0.017, 3.625], [-2.555, -7.676, 3.627], [-5.109, -7.658, 3.621], [-5.108, -8.94, 4.484], [-2.558, -1.282, 4.493], [-5.112, -1.27, 4.516], [-5.108, -6.375, 4.502], [-2.552, -6.389, 4.525], [-2.554, -3.852, 4.523], [-5.109, -3.813, 4.524], [-2.555, -8.94, 4.528], [-3.883, -1.254, 5.439], [-6.428, -6.401, 5.442], [-1.234, -1.256, 5.436], [-3.785, -6.4, 5.443], [-6.361, -8.945, 5.434], [-3.858, -8.946, 5.436], [-3.831, -3.826, 5.456], [-1.277, -3.828, 5.455], [-3.789, -2.557, 6.313], [-6.35, -10.191, 6.325], [-6.344, -7.689, 6.322], [-3.872, -7.69, 6.322], [-1.328, -2.56, 6.315], [-3.874, -10.194, 6.322], [-3.871, -5.094, 6.33], [-6.338, -5.1, 6.32], [-5.106, -5.468, 6.905], [-2.558, -0.375, 6.885], [-2.559, -2.141, 6.898], [-5.108, -7.342, 6.899], [-2.557, -8.889, 7.904], [-5.132, -2.4, 8.133], [-2.527, -5.156, 8.191], [-4.99, -6.348, 9.228], [-2.725, -1.815, 9.632], [-5.284, -9.067, 10.162], [-0.173, -0.332, 10.244], [-1.015, -4.024, 10.5], [-2.468, -7.04, 10.59], [-3.651, -3.769, 12.242], [-4.982, -6.536, 12.202], [-3.638, -9.208, 12.711], [-3.68, -0.597, 12.724], [-1.129, -2.244, 12.755], [-4.81, -5.071, 14.956], [-2.224, -3.776, 15.289], [-4.74, -2.15, 15.385], [-4.87, -7.902, 15.103], [-2.318, -6.418, 13.773], [-2.178, -0.667, 15.314], [-7.351, -9.275, 15.361]]}}, {"contact_face": "(0001)", "contact_strains_percent": [3.4, -0.5], "area_angstrom2": 39.2, "formula": "B60Cd23N60", "electron_barrier_eV": 2.91, "hole_barrier_eV": 2.87, "interface_energy_J_per_m2": 5.04, "rough_electron_barriers_at_the_semiconductors_upper_and_lower_faces_from_the_field_in_its_middle_eV": [2.66, 3.17], "k_mesh": [6, 4, 1], "largest_force_eV_per_angstrom": 0.332, "relaxation_settled": true, "thickest_mixed_layer_angstrom": 0.0, "contact_atoms": 23, "contact_atoms_over_3.6_angstrom_from_the_semiconductors": 15, "structure_from_the_learned_potential": {"lattice_angstrom": [[-5.11, 0.0, 0.0], [-2.555, -7.665, 0.0], [-1.091, -2.005, 32.003]], "species": ["Cd", "Cd", "Cd", "Cd", "Cd", "Cd", "Cd", "Cd", "Cd", "N", "N", "N", "B", "B", "B", "B", "B", "B", "N", "N", "N", "N", "N", "N", "B", "B", "B", "B", "B", "B", "N", "N", "N", "N", "N", "N", "B", "B", "B", "B", "B", "B", "N", "N", "N", "N", "N", "N", "B", "B", "B", "B", "B", "B", "N", "N", "N", "N", "N", "N", "B", "B", "B", "B", "B", "B", "N", "N", "N", "N", "N", "N", "B", "B", "B", "B", "B", "B", "N", "N", "N", "N", "N", "N", "B", "B", "B", "B", "B", "B", "N", "N", "N", "N", "N", "N", "B", "B", "B", "B", "B", "B", "N", "N", "N", "N", "N", "N", "B", "B", "B", "B", "B", "B", "N", "N", "N", "N", "N", "N", "B", "B", "B", "B", "B", "B", "N", "N", "N", "Cd", "Cd", "Cd", "Cd", "Cd", "Cd", "Cd", "Cd", "Cd", "Cd", "Cd", "Cd", "Cd", "Cd"], "cartesian_positions_angstrom": [[-6.132, -4.013, -14.452], [-3.595, -2.332, -14.214], [-3.677, -5.581, -14.266], [-1.084, -0.849, -13.838], [-6.209, -7.01, -13.603], [-2.631, -4.047, -12.042], [-5.189, -2.503, -11.679], [-5.115, -5.832, -11.151], [-2.58, -6.832, -10.94], [-5.112, -3.911, -9.995], [-2.553, -3.776, -9.952], [-5.116, -1.14, -9.854], [-6.386, -3.837, -9.216], [-3.833, -3.836, -9.218], [-4.091, -1.269, -8.861], [-1.018, -1.267, -8.844], [-4.245, -6.388, -8.84], [-5.986, -6.398, -8.804], [-3.84, -5.113, -8.141], [-1.288, -2.538, -8.139], [-6.406, -5.128, -8.145], [-3.827, -2.535, -8.142], [-1.314, -0.009, -8.094], [-3.805, -0.017, -8.086], [-2.563, -5.119, -7.256], [-2.558, -2.556, -7.229], [-5.12, -5.086, -7.212], [-5.112, -2.559, -7.204], [-2.56, -7.644, -7.169], [-2.552, -0.034, -7.136], [-2.559, -3.834, -6.342], [-5.117, -3.822, -6.323], [-2.559, -6.381, -6.316], [-5.116, -1.278, -6.303], [-5.118, -6.388, -6.308], [-2.556, -1.297, -6.288], [-1.29, -3.832, -5.414], [-3.83, -3.826, -5.415], [-3.837, -6.384, -5.404], [-6.393, -6.384, -5.399], [-1.28, -1.285, -5.383], [-3.835, -1.287, -5.392], [-3.826, -5.106, -4.523], [-1.283, -2.564, -4.507], [-3.84, -2.556, -4.509], [-1.282, 0.003, -4.508], [-6.393, -5.107, -4.519], [-6.39, -7.669, -4.515], [-5.108, -5.108, -3.613], [-5.114, -2.557, -3.6], [-2.555, -5.111, -3.606], [-2.562, -2.553, -3.602], [-2.561, -0.001, -3.601], [0.0, 0.002, -3.602], [-5.11, -3.832, -2.71], [-5.11, -1.278, -2.71], [-2.555, -3.832, -2.71], [-2.555, -1.278, -2.71], [-5.11, -6.387, -2.71], [-2.555, -6.387, -2.71], [-3.832, -6.387, -1.807], [-3.832, -3.832, -1.807], [-6.387, -6.387, -1.807], [-1.278, -3.832, -1.807], [-1.278, -1.278, -1.807], [-3.832, -1.278, -1.807], [-3.832, -5.11, -0.903], [-3.832, -2.555, -0.903], [-6.387, -5.11, -0.903], [-1.278, -2.555, -0.903], [-1.278, 0.0, -0.903], [-3.832, 0.0, -0.903], [0.0, 0.0, 0.0], [-2.555, -5.11, 0.0], [-2.555, 0.0, 0.0], [-5.11, -5.11, 0.0], [-5.11, -2.555, 0.0], [-2.555, -2.555, 0.0], [-2.555, -6.387, 0.903], [-2.555, -3.832, 0.903], [-5.11, -6.387, 0.903], [-5.11, -3.832, 0.903], [-5.11, -1.278, 0.903], [-2.555, -1.278, 0.903], [-3.832, -1.278, 1.807], [-6.387, -6.387, 1.807], [-1.278, -1.278, 1.807], [-3.832, -6.387, 1.807], [-3.832, -3.832, 1.807], [-1.278, -3.832, 1.807], [-3.832, 0.0, 2.71], [-6.387, -5.11, 2.71], [-1.278, 0.0, 2.71], [-3.832, -5.11, 2.71], [-3.832, -2.555, 2.71], [-1.278, -2.555, 2.71], [-2.556, -2.549, 3.591], [-2.555, 0.017, 3.601], [-5.108, -2.55, 3.602], [0.001, -0.005, 3.604], [-2.556, -5.115, 3.591], [-5.108, -5.106, 3.603], [-5.11, -3.828, 4.494], [-2.555, -3.832, 4.486], [-2.554, -6.394, 4.512], [-2.557, -1.264, 4.514], [-5.108, -1.278, 4.534], [-5.111, -6.381, 4.532], [-6.364, -3.828, 5.367], [-3.854, -3.825, 5.365], [-6.407, -6.365, 5.41], [-3.815, -1.288, 5.413], [-1.295, -1.285, 5.413], [-3.81, -6.373, 5.412], [-6.385, -5.108, 6.313], [-1.29, -2.544, 6.306], [-3.82, -5.109, 6.306], [-3.836, -2.545, 6.31], [-6.38, -7.66, 6.37], [-1.27, 0.001, 6.379], [-2.559, -2.98, 6.946], [-2.55, -4.681, 6.951], [-5.108, -7.349, 7.153], [-5.095, -0.303, 7.156], [-5.148, -2.578, 7.329], [-5.078, -5.072, 7.331], [-5.099, -3.826, 8.128], [-5.122, -6.368, 8.143], [-5.092, -1.28, 8.152], [-6.511, -4.591, 9.652], [-3.75, -2.842, 9.645], [-3.678, -6.145, 9.76], [-1.439, -1.417, 9.822], [-4.713, -4.358, 12.286], [-4.702, -7.503, 12.26], [-2.077, -5.964, 12.206], [-4.688, -1.348, 12.315], [-2.169, -2.9, 12.635], [-1.13, -1.31, 15.247], [-6.272, -7.485, 14.995], [-3.733, -5.904, 14.852], [-6.268, -4.368, 15.18], [-3.722, -2.82, 15.35]]}, "structure_relaxed_in_r2scan": {"lattice_angstrom": [[-5.11, 0.0, 0.0], [-2.555, -7.665, 0.0], [-1.126, -1.846, 32.272]], "species": ["Cd", "Cd", "Cd", "Cd", "Cd", "Cd", "Cd", "Cd", "Cd", "N", "N", "N", "B", "B", "B", "B", "B", "B", "N", "N", "N", "N", "N", "N", "B", "B", "B", "B", "B", "B", "N", "N", "N", "N", "N", "N", "B", "B", "B", "B", "B", "B", "N", "N", "N", "N", "N", "N", "B", "B", "B", "B", "B", "B", "N", "N", "N", "N", "N", "N", "B", "B", "B", "B", "B", "B", "N", "N", "N", "N", "N", "N", "B", "B", "B", "B", "B", "B", "N", "N", "N", "N", "N", "N", "B", "B", "B", "B", "B", "B", "N", "N", "N", "N", "N", "N", "B", "B", "B", "B", "B", "B", "N", "N", "N", "N", "N", "N", "B", "B", "B", "B", "B", "B", "N", "N", "N", "N", "N", "N", "B", "B", "B", "B", "B", "B", "N", "N", "N", "Cd", "Cd", "Cd", "Cd", "Cd", "Cd", "Cd", "Cd", "Cd", "Cd", "Cd", "Cd", "Cd", "Cd"], "cartesian_positions_angstrom": [[-6.178, -4.048, -14.593], [-3.68, -2.316, -14.21], [-3.698, -5.609, -14.392], [-1.162, -0.835, -13.719], [-6.27, -6.97, -13.558], [-2.627, -4.077, -12.053], [-5.193, -2.496, -11.65], [-5.114, -5.888, -11.13], [-2.57, -6.8, -10.853], [-5.11, -3.914, -10.0], [-2.557, -3.74, -9.965], [-5.102, -1.159, -9.845], [-6.39, -3.839, -9.223], [-3.832, -3.84, -9.219], [-4.077, -1.281, -8.866], [-1.016, -1.279, -8.857], [-4.198, -6.394, -8.91], [-5.992, -6.393, -8.862], [-3.837, -5.118, -8.152], [-1.274, -2.541, -8.132], [-6.385, -5.118, -8.149], [-3.829, -2.541, -8.136], [-1.311, -0.016, -8.104], [-3.798, -0.019, -8.101], [-2.556, -5.126, -7.286], [-2.553, -2.562, -7.237], [-5.106, -5.078, -7.24], [-5.106, -2.572, -7.214], [-2.554, -7.645, -7.194], [-2.55, -0.03, -7.168], [-2.552, -3.846, -6.338], [-5.11, -3.827, -6.32], [-2.555, -6.391, -6.327], [-5.106, -1.275, -6.312], [-5.11, -6.387, -6.317], [-2.553, -1.287, -6.299], [-1.279, -3.838, -5.426], [-3.828, -3.837, -5.428], [-3.835, -6.384, -5.419], [-6.385, -6.383, -5.417], [-1.274, -1.283, -5.405], [-3.83, -1.282, -5.403], [-3.831, -5.111, -4.515], [-1.277, -2.56, -4.514], [-3.832, -2.56, -4.511], [-1.274, -0.0, -4.51], [-6.39, -5.11, -4.516], [-6.39, -7.664, -4.509], [-5.112, -5.107, -3.616], [-5.111, -2.56, -3.614], [-2.554, -5.109, -3.615], [-2.553, -2.556, -3.614], [-2.554, 0.001, -3.613], [0.001, 0.0, -3.609], [-5.11, -3.832, -2.71], [-5.11, -1.278, -2.71], [-2.555, -3.832, -2.71], [-2.555, -1.278, -2.71], [-5.11, -6.387, -2.71], [-2.555, -6.387, -2.71], [-3.832, -6.387, -1.807], [-3.832, -3.832, -1.807], [-6.387, -6.387, -1.807], [-1.278, -3.832, -1.807], [-1.278, -1.278, -1.807], [-3.832, -1.278, -1.807], [-3.832, -5.11, -0.903], [-3.832, -2.555, -0.903], [-6.387, -5.11, -0.903], [-1.278, -2.555, -0.903], [-1.278, 0.0, -0.903], [-3.832, 0.0, -0.903], [0.0, 0.0, 0.0], [-2.555, -5.11, 0.0], [-2.555, 0.0, 0.0], [-5.11, -5.11, 0.0], [-5.11, -2.555, 0.0], [-2.555, -2.555, 0.0], [-2.555, -6.387, 0.903], [-2.555, -3.832, 0.903], [-5.11, -6.387, 0.903], [-5.11, -3.832, 0.903], [-5.11, -1.278, 0.903], [-2.555, -1.278, 0.903], [-3.832, -1.278, 1.807], [-6.387, -6.387, 1.807], [-1.278, -1.278, 1.807], [-3.832, -6.387, 1.807], [-3.832, -3.832, 1.807], [-1.278, -3.832, 1.807], [-3.832, 0.0, 2.71], [-6.387, -5.11, 2.71], [-1.278, 0.0, 2.71], [-3.832, -5.11, 2.71], [-3.832, -2.555, 2.71], [-1.278, -2.555, 2.71], [-2.555, -2.56, 3.607], [-2.556, 0.004, 3.621], [-5.111, -2.556, 3.604], [0.001, -0.006, 3.621], [-2.556, -5.106, 3.611], [-5.109, -5.113, 3.606], [-5.109, -3.834, 4.482], [-2.555, -3.832, 4.5], [-2.552, -6.391, 4.519], [-2.554, -1.278, 4.518], [-5.113, -1.287, 4.529], [-5.102, -6.382, 4.529], [-6.358, -3.837, 5.39], [-3.862, -3.834, 5.39], [-6.4, -6.361, 5.428], [-3.815, -1.306, 5.427], [-1.299, -1.308, 5.433], [-3.807, -6.363, 5.431], [-6.373, -5.102, 6.313], [-1.294, -2.569, 6.317], [-3.817, -5.102, 6.312], [-3.844, -2.565, 6.312], [-6.378, -7.666, 6.351], [-1.269, -0.004, 6.357], [-2.569, -2.986, 7.011], [-2.542, -4.693, 7.014], [-5.107, -7.384, 7.15], [-5.092, -0.283, 7.151], [-5.153, -2.593, 7.328], [-5.073, -5.075, 7.328], [-5.102, -3.832, 8.153], [-5.125, -6.392, 8.127], [-5.092, -1.276, 8.133], [-6.541, -4.674, 9.571], [-3.659, -2.798, 9.524], [-3.648, -6.194, 9.687], [-1.395, -1.403, 9.816], [-4.729, -4.345, 12.248], [-4.687, -7.481, 12.223], [-2.088, -5.951, 12.17], [-4.625, -1.342, 12.151], [-2.149, -2.883, 12.696], [-1.151, -1.286, 15.364], [-6.278, -7.466, 15.037], [-3.7, -5.878, 14.832], [-6.243, -4.352, 15.32], [-3.706, -2.814, 15.527]]}}, {"contact_face": "(0001)", "contact_strains_percent": [4.3, -4.1], "area_angstrom2": 45.7, "formula": "B67Cd35N67", "electron_barrier_eV": 3.62, "hole_barrier_eV": 2.17, "interface_energy_J_per_m2": 5.07, "rough_electron_barriers_at_the_semiconductors_upper_and_lower_faces_from_the_field_in_its_middle_eV": [4.09, 3.15], "k_mesh": [6, 4, 1], "largest_force_eV_per_angstrom": 0.177, "relaxation_settled": true, "thickest_mixed_layer_angstrom": 0.0, "contact_atoms": 35, "contact_atoms_over_3.6_angstrom_from_the_semiconductors": 25, "structure_from_the_learned_potential": {"lattice_angstrom": [[2.555, 5.11, 0.0], [-7.665, 2.555, 0.0], [2.051, 2.382, 35.034]], "species": ["Cd", "Cd", "Cd", "Cd", "Cd", "Cd", "Cd", "Cd", "Cd", "Cd", "Cd", "N", "N", "N", "N", "B", "B", "B", "B", "B", "B", "B", "N", "N", "N", "N", "N", "N", "N", "B", "B", "B", "B", "B", "B", "B", "N", "N", "N", "N", "N", "N", "N", "B", "B", "B", "B", "B", "B", "B", "N", "N", "N", "N", "N", "N", "N", "B", "B", "B", "B", "B", "B", "B", "N", "N", "N", "N", "N", "N", "N", "B", "B", "B", "B", "B", "B", "B", "N", "N", "N", "N", "N", "N", "N", "B", "B", "B", "B", "B", "B", "B", "N", "N", "N", "N", "N", "N", "N", "B", "B", "B", "B", "B", "B", "B", "N", "N", "N", "N", "N", "N", "N", "B", "B", "B", "B", "B", "B", "B", "N", "N", "N", "N", "N", "N", "N", "B", "B", "B", "B", "B", "B", "B", "N", "N", "N", "N", "N", "N", "N", "B", "B", "B", "B", "Cd", "Cd", "Cd", "Cd", "Cd", "Cd", "Cd", "Cd", "Cd", "Cd", "Cd", "Cd", "Cd", "Cd", "Cd", "Cd", "Cd", "Cd", "Cd", "Cd", "Cd", "Cd", "Cd", "Cd"], "cartesian_positions_angstrom": [[-2.778, 4.794, -12.834], [-5.846, 4.714, -12.565], [-4.091, 2.217, -12.534], [-1.105, 2.152, -12.441], [0.12, 4.777, -12.13], [-4.539, 7.292, -12.126], [-3.959, 4.723, -10.245], [-1.279, 3.639, -9.857], [1.559, 4.272, -9.547], [-3.874, 1.812, -9.565], [-6.428, 3.282, -9.396], [1.266, 2.58, -8.16], [-3.831, 5.085, -8.142], [-1.242, 5.229, -8.14], [-1.311, 2.362, -8.105], [-2.587, 5.112, -7.376], [-5.103, 5.104, -7.375], [0.008, 2.534, -7.361], [-2.254, 2.525, -7.091], [-0.282, 5.149, -7.101], [-7.248, 2.549, -6.963], [-5.535, 2.552, -6.944], [-2.555, 3.804, -6.346], [-0.002, 3.868, -6.356], [-5.113, 6.39, -6.325], [-5.103, 3.818, -6.319], [-2.558, 6.393, -6.306], [-2.56, 1.282, -6.296], [0.007, 1.27, -6.304], [-3.828, 3.818, -5.437], [1.278, 3.85, -5.443], [-1.278, 3.838, -5.408], [-3.862, 1.296, -5.39], [-1.254, 1.257, -5.389], [-3.837, 6.364, -5.378], [-6.38, 3.861, -5.376], [-3.837, 5.097, -4.517], [-1.264, 2.559, -4.518], [-3.837, 2.558, -4.515], [1.271, 5.104, -4.506], [1.278, 2.573, -4.521], [-1.29, 5.111, -4.52], [-6.394, 2.559, -4.496], [2.552, 5.106, -3.596], [0.009, 2.563, -3.604], [-5.11, 2.559, -3.601], [-5.112, 5.11, -3.606], [-0.01, 5.111, -3.605], [-2.559, 2.555, -3.612], [-2.559, 5.105, -3.608], [0.0, 1.278, -2.71], [0.0, 3.832, -2.71], [-5.11, 3.832, -2.71], [-5.11, 6.387, -2.71], [-2.555, 1.278, -2.71], [-2.555, 3.832, -2.71], [-2.555, 6.387, -2.71], [-3.832, 6.387, -1.807], [-6.387, 3.832, -1.807], [-1.278, 6.387, -1.807], [-3.832, 3.832, -1.807], [1.278, 3.832, -1.807], [-1.278, 1.278, -1.807], [-1.278, 3.832, -1.807], [-6.387, 2.555, -0.903], [-6.387, 5.11, -0.903], [-3.832, 2.555, -0.903], [-3.832, 5.11, -0.903], [1.278, 5.11, -0.903], [-1.278, 2.555, -0.903], [-1.278, 5.11, -0.903], [-2.555, 5.11, 0.0], [-5.11, 2.555, 0.0], [0.0, 5.11, 0.0], [-2.555, 2.555, 0.0], [-5.11, 5.11, 0.0], [0.0, 0.0, 0.0], [0.0, 2.555, 0.0], [-2.555, 6.387, 0.903], [-5.11, 3.832, 0.903], [-2.555, 1.278, 0.903], [-2.555, 3.832, 0.903], [-5.11, 6.387, 0.903], [0.0, 1.278, 0.903], [0.0, 3.832, 0.903], [-1.278, 3.832, 1.807], [-1.278, 6.387, 1.807], [1.278, 3.832, 1.807], [-1.278, 1.278, 1.807], [-3.832, 3.832, 1.807], [-3.832, 6.387, 1.807], [-6.387, 3.832, 1.807], [-1.278, 5.11, 2.71], [-3.832, 2.555, 2.71], [1.278, 5.11, 2.71], [-1.278, 2.555, 2.71], [-3.832, 5.11, 2.71], [-6.387, 2.555, 2.71], [-6.387, 5.11, 2.71], [-0.003, 2.558, 3.612], [0.001, 5.115, 3.619], [-5.105, 5.106, 3.618], [-0.003, 0.002, 3.612], [-2.554, 2.561, 3.616], [-2.555, 5.112, 3.618], [-5.105, 2.556, 3.61], [-5.107, 3.825, 4.513], [-2.554, 6.392, 4.508], [-0.005, 3.833, 4.511], [-2.554, 3.834, 4.517], [-2.562, 1.286, 4.515], [-5.112, 6.389, 4.508], [0.001, 1.281, 4.502], [-6.39, 3.83, 5.403], [1.273, 3.827, 5.412], [-3.827, 6.389, 5.409], [-3.827, 3.819, 5.429], [-1.28, 3.822, 5.427], [-3.837, 1.278, 5.426], [-1.276, 1.288, 5.418], [-3.829, 5.112, 6.297], [1.257, 2.542, 6.302], [-6.376, 2.564, 6.305], [1.288, 5.108, 6.297], [-1.285, 5.106, 6.322], [-1.277, 2.564, 6.331], [-3.833, 2.535, 6.333], [-5.155, 5.073, 7.173], [-7.617, 2.576, 7.194], [-2.51, 5.105, 7.248], [-0.042, 5.1, 7.241], [-5.114, 2.552, 7.268], [-0.004, 2.549, 7.263], [-2.552, 2.546, 7.276], [-5.072, 3.834, 8.102], [-0.046, 1.274, 8.104], [-5.118, 6.381, 8.094], [-2.65, 6.397, 8.127], [0.072, 3.818, 8.111], [-2.596, 3.82, 8.126], [-2.523, 1.27, 8.14], [-3.841, 4.235, 8.718], [-1.274, 0.848, 8.713], [-3.856, 5.967, 8.75], [1.283, 4.215, 8.79], [-6.452, 4.056, 10.028], [-3.862, 1.478, 10.012], [-1.272, 3.577, 10.022], [1.677, 4.435, 11.215], [-3.695, 5.002, 11.373], [-5.403, 2.658, 12.228], [-2.114, 1.837, 12.34], [-0.574, 4.211, 13.031], [-5.107, 6.442, 13.979], [-3.425, 3.972, 14.198], [0.467, 1.668, 13.948], [-1.7, 6.35, 14.531], [-0.336, 5.343, 17.052], [-1.667, 2.807, 16.628], [-4.678, 2.932, 16.987], [-7.622, 2.89, 16.679], [-3.365, 5.46, 16.885], [-6.354, 5.445, 16.596], [-2.059, 6.262, 19.662], [-3.31, 3.714, 19.591], [-6.307, 3.758, 19.959], [-1.579, 1.119, 19.764], [-5.021, 6.282, 19.517], [-0.319, 3.657, 19.686]]}, "structure_relaxed_in_r2scan": {"lattice_angstrom": [[2.555, 5.11, 0.0], [-7.665, 2.555, 0.0], [1.967, 2.204, 36.628]], "species": ["Cd", "Cd", "Cd", "Cd", "Cd", "Cd", "Cd", "Cd", "Cd", "Cd", "Cd", "N", "N", "N", "N", "B", "B", "B", "B", "B", "B", "B", "N", "N", "N", "N", "N", "N", "N", "B", "B", "B", "B", "B", "B", "B", "N", "N", "N", "N", "N", "N", "N", "B", "B", "B", "B", "B", "B", "B", "N", "N", "N", "N", "N", "N", "N", "B", "B", "B", "B", "B", "B", "B", "N", "N", "N", "N", "N", "N", "N", "B", "B", "B", "B", "B", "B", "B", "N", "N", "N", "N", "N", "N", "N", "B", "B", "B", "B", "B", "B", "B", "N", "N", "N", "N", "N", "N", "N", "B", "B", "B", "B", "B", "B", "B", "N", "N", "N", "N", "N", "N", "N", "B", "B", "B", "B", "B", "B", "B", "N", "N", "N", "N", "N", "N", "N", "B", "B", "B", "B", "B", "B", "B", "N", "N", "N", "N", "N", "N", "N", "B", "B", "B", "B", "Cd", "Cd", "Cd", "Cd", "Cd", "Cd", "Cd", "Cd", "Cd", "Cd", "Cd", "Cd", "Cd", "Cd", "Cd", "Cd", "Cd", "Cd", "Cd", "Cd", "Cd", "Cd", "Cd", "Cd"], "cartesian_positions_angstrom": [[-3.132, 5.155, -13.261], [-6.174, 5.077, -12.715], [-4.554, 2.626, -12.056], [-1.536, 2.605, -12.576], [-0.265, 5.186, -12.038], [-4.979, 7.656, -12.176], [-3.906, 5.164, -10.304], [-1.235, 3.717, -9.808], [1.588, 4.565, -9.213], [-3.84, 1.978, -9.336], [-6.306, 3.364, -9.457], [1.259, 2.594, -8.181], [-3.824, 5.065, -8.161], [-1.221, 5.255, -8.118], [-1.351, 2.379, -8.125], [-2.586, 5.111, -7.372], [-5.1, 5.106, -7.376], [-0.001, 2.525, -7.362], [-2.274, 2.536, -7.086], [-0.262, 5.148, -7.084], [-7.27, 2.546, -7.085], [-5.549, 2.551, -6.946], [-2.556, 3.814, -6.348], [-0.008, 3.86, -6.358], [-5.103, 6.374, -6.336], [-5.104, 3.825, -6.332], [-2.56, 6.385, -6.315], [-2.554, 1.282, -6.293], [0.018, 1.282, -6.328], [-3.835, 3.818, -5.443], [1.284, 3.846, -5.458], [-1.279, 3.835, -5.411], [-3.862, 1.294, -5.397], [-1.24, 1.26, -5.411], [-3.851, 6.353, -5.399], [-6.39, 3.866, -5.401], [-3.832, 5.094, -4.513], [-1.266, 2.553, -4.52], [-3.834, 2.555, -4.513], [1.284, 5.109, -4.522], [1.278, 2.572, -4.519], [-1.286, 5.111, -4.515], [-6.393, 2.555, -4.501], [2.556, 5.108, -3.605], [0.003, 2.56, -3.609], [-5.115, 2.557, -3.606], [-5.112, 5.11, -3.611], [0.004, 5.11, -3.613], [-2.554, 2.555, -3.61], [-2.558, 5.105, -3.607], [0.0, 1.278, -2.71], [0.0, 3.832, -2.71], [-5.11, 3.832, -2.71], [-5.11, 6.387, -2.71], [-2.555, 1.278, -2.71], [-2.555, 3.832, -2.71], [-2.555, 6.387, -2.71], [-3.832, 6.387, -1.807], [-6.387, 3.832, -1.807], [-1.278, 6.387, -1.807], [-3.832, 3.832, -1.807], [1.278, 3.832, -1.807], [-1.278, 1.278, -1.807], [-1.278, 3.832, -1.807], [-6.387, 2.555, -0.903], [-6.387, 5.11, -0.903], [-3.832, 2.555, -0.903], [-3.832, 5.11, -0.903], [1.278, 5.11, -0.903], [-1.278, 2.555, -0.903], [-1.278, 5.11, -0.903], [-2.555, 5.11, 0.0], [-5.11, 2.555, 0.0], [0.0, 5.11, 0.0], [-2.555, 2.555, 0.0], [-5.11, 5.11, 0.0], [0.0, 0.0, 0.0], [0.0, 2.555, 0.0], [-2.555, 6.387, 0.903], [-5.11, 3.832, 0.903], [-2.555, 1.278, 0.903], [-2.555, 3.832, 0.903], [-5.11, 6.387, 0.903], [0.0, 1.278, 0.903], [0.0, 3.832, 0.903], [-1.278, 3.832, 1.807], [-1.278, 6.387, 1.807], [1.278, 3.832, 1.807], [-1.278, 1.278, 1.807], [-3.832, 3.832, 1.807], [-3.832, 6.387, 1.807], [-6.387, 3.832, 1.807], [-1.278, 5.11, 2.71], [-3.832, 2.555, 2.71], [1.278, 5.11, 2.71], [-1.278, 2.555, 2.71], [-3.832, 5.11, 2.71], [-6.387, 2.555, 2.71], [-6.387, 5.11, 2.71], [-0.001, 2.556, 3.613], [-0.001, 5.111, 3.616], [-5.109, 5.111, 3.613], [-0.001, 0.002, 3.611], [-2.555, 2.554, 3.615], [-2.554, 5.108, 3.616], [-5.109, 2.555, 3.612], [-5.107, 3.83, 4.508], [-2.549, 6.387, 4.51], [-0.004, 3.833, 4.513], [-2.553, 3.828, 4.514], [-2.555, 1.279, 4.516], [-5.106, 6.39, 4.509], [-0.001, 1.28, 4.51], [-6.387, 3.832, 5.403], [1.276, 3.835, 5.408], [-3.824, 6.386, 5.406], [-3.829, 3.825, 5.419], [-1.279, 3.826, 5.424], [-3.83, 1.286, 5.425], [-1.278, 1.286, 5.423], [-3.834, 5.113, 6.296], [1.265, 2.546, 6.302], [-6.379, 2.564, 6.302], [1.288, 5.108, 6.3], [-1.275, 5.112, 6.324], [-1.277, 2.569, 6.327], [-3.832, 2.542, 6.328], [-5.154, 5.082, 7.179], [-7.617, 2.58, 7.193], [-2.503, 5.107, 7.241], [-0.04, 5.099, 7.242], [-5.115, 2.558, 7.251], [-0.006, 2.562, 7.259], [-2.554, 2.549, 7.262], [-5.077, 3.827, 8.1], [-0.043, 1.286, 8.118], [-5.103, 6.4, 8.107], [-2.631, 6.403, 8.12], [0.075, 3.829, 8.113], [-2.599, 3.814, 8.127], [-2.511, 1.281, 8.14], [-3.844, 4.238, 8.673], [-1.272, 0.856, 8.691], [-3.844, 5.986, 8.72], [1.292, 4.178, 8.833], [-6.414, 4.095, 9.985], [-3.855, 1.454, 10.02], [-1.281, 3.607, 10.025], [1.683, 4.449, 11.203], [-3.834, 4.912, 11.394], [-5.617, 2.589, 12.272], [-2.174, 1.926, 12.344], [-0.642, 4.306, 13.043], [-5.343, 6.551, 14.243], [-3.343, 3.901, 14.505], [0.435, 1.742, 14.27], [-1.932, 6.408, 14.756], [-0.349, 5.366, 17.633], [-1.605, 2.778, 17.809], [-4.667, 2.878, 17.488], [-7.671, 2.9, 16.942], [-3.392, 5.426, 17.301], [-6.38, 5.45, 17.003], [-2.244, 6.367, 20.432], [-3.519, 3.815, 20.328], [-6.43, 3.771, 21.194], [-1.816, 1.233, 21.115], [-5.195, 6.336, 21.017], [-0.471, 3.75, 20.588]]}}, {"contact_face": "(10-10)", "contact_strains_percent": [-1.1, -3.7], "area_angstrom2": 32.6, "formula": "B51Cd19N52", "electron_barrier_eV": 3.98, "hole_barrier_eV": 1.8, "interface_energy_J_per_m2": 4.95, "k_mesh": [6, 6, 1], "largest_force_eV_per_angstrom": 0.344, "relaxation_settled": true, "thickest_mixed_layer_angstrom": 0.0, "contact_atoms": 19, "contact_atoms_over_3.6_angstrom_from_the_semiconductors": 11, "structure_from_the_learned_potential": {"lattice_angstrom": [[2.555, 5.11, 0.0], [-5.11, 2.555, 0.0], [0.013, -0.725, 32.007]], "species": ["Cd", "Cd", "Cd", "Cd", "Cd", "N", "B", "B", "B", "N", "N", "N", "N", "N", "B", "B", "B", "B", "B", "N", "N", "N", "N", "N", "B", "B", "B", "B", "B", "N", "N", "N", "N", "N", "B", "B", "B", "B", "B", "N", "N", "N", "N", "N", "B", "B", "B", "B", "B", "N", "N", "N", "N", "N", "B", "B", "B", "B", "B", "N", "N", "N", "N", "N", "B", "B", "B", "B", "B", "N", "N", "N", "N", "N", "B", "B", "B", "B", "B", "N", "N", "N", "N", "N", "B", "B", "B", "B", "B", "N", "N", "N", "N", "N", "B", "B", "B", "B", "B", "N", "N", "N", "N", "N", "B", "B", "B", "N", "Cd", "Cd", "Cd", "Cd", "Cd", "Cd", "Cd", "Cd", "Cd", "Cd", "Cd", "Cd", "Cd", "Cd"], "cartesian_positions_angstrom": [[-2.129, 6.584, -12.655], [0.235, 4.715, -11.97], [-3.172, 3.992, -11.107], [-0.874, 1.475, -10.196], [-1.281, 6.366, -9.96], [-0.029, 3.753, -9.854], [1.016, 3.829, -8.863], [-3.778, 3.846, -8.83], [-1.034, 3.82, -8.799], [1.305, 5.024, -8.124], [-3.819, 5.112, -8.108], [-1.3, 5.068, -8.1], [-3.831, 2.641, -8.098], [-1.298, 2.59, -8.082], [0.014, 5.144, -7.254], [2.544, 5.096, -7.253], [-2.543, 2.555, -7.236], [-2.515, 5.118, -7.196], [-0.055, 2.53, -7.18], [-2.557, 1.281, -6.326], [-0.021, 1.265, -6.313], [-2.542, 6.386, -6.307], [-0.001, 3.831, -6.302], [-2.556, 3.841, -6.292], [-1.286, 1.271, -5.408], [-1.272, 6.389, -5.414], [1.28, 3.834, -5.404], [-3.838, 3.833, -5.406], [-1.28, 3.835, -5.406], [-1.279, 2.558, -4.516], [-3.833, 2.551, -4.509], [-1.273, 5.107, -4.511], [1.274, 5.113, -4.508], [1.274, 2.554, -4.511], [0.004, 5.109, -3.604], [-2.552, 2.557, -3.608], [-2.56, 5.11, -3.61], [-0.003, 0.003, -3.608], [0.002, 2.552, -3.61], [0.0, 6.387, -2.71], [-2.555, 3.832, -2.71], [-2.555, 6.387, -2.71], [0.0, 1.278, -2.71], [0.0, 3.832, -2.71], [1.278, 3.832, -1.807], [-1.278, 1.278, -1.807], [-1.278, 3.832, -1.807], [-1.278, 6.387, -1.807], [-3.832, 3.832, -1.807], [1.278, 5.11, -0.903], [-1.278, 2.555, -0.903], [-1.278, 5.11, -0.903], [-3.832, 2.555, -0.903], [-3.832, 5.11, -0.903], [-2.555, 5.11, 0.0], [0.0, 0.0, 0.0], [0.0, 2.555, 0.0], [0.0, 5.11, 0.0], [-2.555, 2.555, 0.0], [-2.555, 6.387, 0.903], [0.0, 1.278, 0.903], [0.0, 3.832, 0.903], [0.0, 6.387, 0.903], [-2.555, 3.832, 0.903], [-1.278, 3.832, 1.807], [-1.278, 6.387, 1.807], [-3.832, 3.832, 1.807], [1.278, 3.832, 1.807], [-1.278, 1.278, 1.807], [-1.278, 5.11, 2.71], [-3.832, 2.555, 2.71], [-3.832, 5.11, 2.71], [1.278, 5.11, 2.71], [-1.278, 2.555, 2.71], [0.001, 2.557, 3.609], [0.001, 5.114, 3.608], [-2.553, 2.559, 3.607], [-2.554, 5.11, 3.606], [-0.001, -0.001, 3.607], [-2.561, 6.386, 4.512], [-2.55, 3.833, 4.512], [-0.004, 1.279, 4.511], [-0.001, 6.392, 4.509], [-0.006, 3.836, 4.515], [-1.277, 6.382, 5.4], [-3.832, 3.828, 5.401], [-1.277, 3.825, 5.413], [1.275, 3.834, 5.413], [-1.282, 1.281, 5.411], [-3.837, 2.546, 6.289], [-1.27, 5.096, 6.308], [1.286, 2.554, 6.303], [1.279, 5.123, 6.31], [-1.281, 2.554, 6.325], [-2.527, 5.055, 7.186], [-0.002, 0.034, 7.192], [-0.034, 2.57, 7.251], [-2.554, 2.55, 7.241], [0.013, 5.105, 7.256], [-2.608, 3.805, 8.087], [-0.089, 6.391, 8.104], [0.03, 1.252, 8.088], [0.084, 3.859, 8.114], [-2.548, 6.414, 8.126], [-3.843, 4.075, 8.798], [-1.275, 6.41, 8.851], [1.28, 3.571, 8.858], [-3.801, 5.07, 9.855], [-1.127, 1.158, 10.062], [-1.477, 4.173, 10.103], [-3.735, 1.794, 11.219], [0.954, 3.861, 11.703], [-1.651, 3.108, 12.908], [0.6, 1.236, 13.192], [0.52, 5.299, 14.182], [-2.282, 5.88, 13.98], [-0.491, 2.304, 15.816], [-3.134, 3.38, 15.777], [-0.754, 5.361, 16.823], [1.803, 4.121, 16.77], [-1.965, 2.656, 18.408], [0.477, 1.295, 18.485]]}, "structure_relaxed_in_r2scan": {"lattice_angstrom": [[2.555, 5.11, 0.0], [-5.11, 2.555, 0.0], [-0.034, -1.048, 32.737]], "species": ["Cd", "Cd", "Cd", "Cd", "Cd", "N", "B", "B", "B", "N", "N", "N", "N", "N", "B", "B", "B", "B", "B", "N", "N", "N", "N", "N", "B", "B", "B", "B", "B", "N", "N", "N", "N", "N", "B", "B", "B", "B", "B", "N", "N", "N", "N", "N", "B", "B", "B", "B", "B", "N", "N", "N", "N", "N", "B", "B", "B", "B", "B", "N", "N", "N", "N", "N", "B", "B", "B", "B", "B", "N", "N", "N", "N", "N", "B", "B", "B", "B", "B", "N", "N", "N", "N", "N", "B", "B", "B", "B", "B", "N", "N", "N", "N", "N", "B", "B", "B", "B", "B", "N", "N", "N", "N", "N", "B", "B", "B", "N", "Cd", "Cd", "Cd", "Cd", "Cd", "Cd", "Cd", "Cd", "Cd", "Cd", "Cd", "Cd", "Cd", "Cd"], "cartesian_positions_angstrom": [[-2.094, 6.842, -12.719], [0.239, 4.829, -11.896], [-3.206, 4.109, -11.152], [-0.96, 1.451, -10.112], [-1.319, 6.384, -9.973], [-0.024, 3.69, -9.888], [1.011, 3.804, -8.865], [-3.715, 3.856, -8.87], [-1.047, 3.811, -8.819], [1.3, 5.011, -8.156], [-3.815, 5.105, -8.118], [-1.287, 5.061, -8.126], [-3.823, 2.649, -8.135], [-1.285, 2.594, -8.086], [0.006, 5.138, -7.263], [2.55, 5.106, -7.265], [-2.534, 2.561, -7.237], [-2.507, 5.115, -7.207], [-0.042, 2.531, -7.181], [-2.553, 1.281, -6.342], [-0.015, 1.269, -6.318], [-2.535, 6.39, -6.329], [0.006, 3.83, -6.309], [-2.556, 3.845, -6.298], [-1.282, 1.27, -5.417], [-1.272, 6.39, -5.426], [1.283, 3.831, -5.418], [-3.834, 3.835, -5.411], [-1.274, 3.834, -5.408], [-1.28, 2.555, -4.517], [-3.833, 2.552, -4.519], [-1.273, 5.112, -4.516], [1.276, 5.107, -4.521], [1.279, 2.556, -4.513], [0.006, 5.108, -3.611], [-2.558, 2.555, -3.611], [-2.556, 5.112, -3.611], [-0.004, -0.001, -3.616], [0.003, 2.556, -3.612], [0.0, 6.387, -2.71], [-2.555, 3.832, -2.71], [-2.555, 6.387, -2.71], [0.0, 1.278, -2.71], [0.0, 3.832, -2.71], [1.278, 3.832, -1.807], [-1.278, 1.278, -1.807], [-1.278, 3.832, -1.807], [-1.278, 6.387, -1.807], [-3.832, 3.832, -1.807], [1.278, 5.11, -0.903], [-1.278, 2.555, -0.903], [-1.278, 5.11, -0.903], [-3.832, 2.555, -0.903], [-3.832, 5.11, -0.903], [-2.555, 5.11, 0.0], [0.0, 0.0, 0.0], [0.0, 2.555, 0.0], [0.0, 5.11, 0.0], [-2.555, 2.555, 0.0], [-2.555, 6.387, 0.903], [0.0, 1.278, 0.903], [0.0, 3.832, 0.903], [0.0, 6.387, 0.903], [-2.555, 3.832, 0.903], [-1.278, 3.832, 1.807], [-1.278, 6.387, 1.807], [-3.832, 3.832, 1.807], [1.278, 3.832, 1.807], [-1.278, 1.278, 1.807], [-1.278, 5.11, 2.71], [-3.832, 2.555, 2.71], [-3.832, 5.11, 2.71], [1.278, 5.11, 2.71], [-1.278, 2.555, 2.71], [-0.001, 2.558, 3.612], [-0.0, 5.111, 3.615], [-2.554, 2.555, 3.612], [-2.555, 5.108, 3.608], [-0.002, -0.004, 3.611], [-2.559, 6.382, 4.511], [-2.549, 3.832, 4.515], [-0.003, 1.279, 4.512], [0.002, 6.389, 4.518], [-0.003, 3.832, 4.519], [-1.28, 6.384, 5.404], [-3.833, 3.834, 5.404], [-1.274, 3.823, 5.418], [1.276, 3.833, 5.413], [-1.279, 1.281, 5.418], [-3.842, 2.545, 6.292], [-1.274, 5.096, 6.313], [1.276, 2.562, 6.307], [1.281, 5.123, 6.32], [-1.277, 2.551, 6.333], [-2.536, 5.064, 7.178], [0.002, 0.046, 7.2], [-0.034, 2.555, 7.26], [-2.56, 2.558, 7.232], [0.012, 5.097, 7.251], [-2.596, 3.818, 8.077], [-0.089, 6.384, 8.126], [0.046, 1.256, 8.115], [0.087, 3.85, 8.132], [-2.555, 6.416, 8.124], [-3.822, 4.07, 8.795], [-1.287, 6.447, 8.852], [1.291, 3.557, 8.84], [-3.754, 5.067, 9.864], [-1.171, 1.199, 10.076], [-1.462, 4.152, 10.075], [-3.864, 2.055, 11.169], [0.938, 3.881, 11.695], [-1.691, 3.171, 12.862], [0.628, 1.372, 13.455], [0.488, 5.393, 14.314], [-2.298, 5.944, 14.144], [-0.506, 2.533, 16.058], [-3.203, 3.501, 16.204], [-0.723, 5.382, 17.378], [1.945, 4.318, 17.12], [-1.967, 2.695, 18.91], [0.489, 1.336, 19.085]]}}], "notes_on_the_results": {"notes": ["the search could add or remove atoms at the chemical potentials given, as if from a reservoir, and the interface energy includes what that gained; had the two crystals been their only source, with pure elements left over, the same cells would give 5.14 J/m², or less if those elements reacted in turn"]}, "run_times": ["structure search with the learned potential PET-MAD, 4 runs (122 to 171 atoms): 649 to 1,203 s each on 16 vCPUs (AMD EPYC).", "r²SCAN relaxation in our DFT code, 4 runs (122 to 171 atoms): 108 to 780 s each on 16 vCPUs (AMD EPYC, Intel Xeon).", "r²SCAN single point in our DFT code (171 atoms): 721 s on 16 vCPUs (Intel Xeon).", "r²SCAN single point in our DFT code, 3 runs (122 to 169 atoms): 111 to 511 s each on 16 vCPUs (Intel Xeon)."]}